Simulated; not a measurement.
{"formula": "Cs2Mn3Te4", "space_group": "Ibam", "property": "orbital make-up of the electronic states", "method": {"name": "r²SCAN+rVV10, with Löwdin's projections of the states", "program": "our DFT code", "known_error": "In our tests on 61 crystals, our DFT code and VASP agreed within 0.05 eV on a centre and 1 point on a share nine times in ten, but another choice of orbitals often changes a share by 10 to 60% of itself, and typically moves a centre by 0.1 eV, or by 0.3 for an early metal's d and 0.7 for a metal's p."}, "notes": ["Our DFT code projects the states on free atoms' orbitals, made orthogonal by Löwdin's method, and our own script averages over energy, so counts and shares are approximate.", "A shell's centre is the mean energy of the middle 80% of its filled states, over all its element's atoms, and its marks are the means around their 10% and 90% points. Its count includes its share of the bonds, so a formally empty shell has one too.", "Energies are from the valence-band top, and states are counted down to −12 eV, or −17 for Cs 5p, Te 5s and Te 5p. A shell may have gaps between its marks, so its centre is a mean and needn't be a level. Weight in a distant band can pull a mark far out, and the centre too.", "The shares of the highest filled and the lowest empty state are means over any states that are degenerate with them. Those within 0.3 eV can differ, since a flatter band nearby can outweigh that state.", "The rest of the states lies in shells that aren't named, such as most elements' outer s, or in no orbital, as between the atoms. Most metals' empty p shells aren't projected on, so their neighbours' counts and shares take in part of that weight.", "The empty d shell of Cs isn't projected on, so the other atoms' shares take in part of that weight.", "These states are calculated without spin–orbit coupling, which would split Cs 5p and Te 5p.", "The remaining notes are on the crystal's structure and ground state.", "Without a U, the gap in r²SCAN+rVV10 of a compound with moments on an open d shell can be several times too narrow.", "With spin–orbit coupling a gap in r²SCAN+rVV10 is usually too narrow, so it needn't be nearer the real one than the gap without.", "r²SCAN+rVV10 can choose the wrong magnetic order, or give one to a crystal that really has none."], "values": {"filled_shells": {"Cs 5p": {"electrons_per_atom": 6.0, "centre_eV": -8.51, "lower_mark_eV": -8.7, "upper_mark_eV": -8.4}, "Mn 3d": {"electrons_per_atom": 5.4, "centre_eV": -2.71, "lower_mark_eV": -3.5, "upper_mark_eV": -0.8}, "Te 5s": {"electrons_per_atom": 1.8, "centre_eV": -10.46, "lower_mark_eV": -10.9, "upper_mark_eV": -8.4}, "Te 5p": {"electrons_per_atom": 5.0, "centre_eV": -1.83, "lower_mark_eV": -3.6, "upper_mark_eV": -0.4}}, "shares_within_0.3_eV_of_the_valence_band_top_percent": {"Te 5p": 70, "Mn 3d": 26, "the rest": 4}, "shares_within_0.3_eV_of_the_conduction_band_bottom_percent": {"Mn 3d": 75, "Te 5p": 4, "the rest": 21}, "shares_of_the_highest_filled_state_percent": {"Te 5p": 70, "Mn 3d": 27, "the rest": 3}, "shares_of_the_lowest_empty_state_percent": {"Mn 3d": 67, "Te 5p": 3, "the rest": 30}}, "structure": {"cell": {"a": 6.39, "b": 12.702, "c": 15.402}, "sites": [["Cs", "8j", 0.2381, 0.3772, 0], ["Mn", "4a", 0, 0, 0.25], ["Mn", "8g", 0, 0.2552, 0.25], ["Te", "16k", 0.2376, 0.1286, 0.148]], "relaxed_in": "r²SCAN+rVV10", "starting_structure": "a measured one from the Crystallography Open Database"}, "ground_state": {"method": "r²SCAN+rVV10", "program": "our DFT code", "energy_above_hull_meV_per_atom": 0, "magnetic_order": "antiferromagnetic"}, "notes_on_the_results": {"notes": ["The highest energy at which Cs 5p holds most of the states is −8.32 eV, and the next band begins 4.25 eV above that."]}, "run_times": {"this_property": ["Our DFT code, r²SCAN+rVV10 single point with density of states (18 atoms, 5×5×5 k-mesh, 10×10×10 k-mesh for the density of states, spin-polarised): 16 min on 16 vCPUs (AMD EPYC)."]}}